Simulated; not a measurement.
{"formula": "Ba2BiSb", "space_group": "Amm2", "property": "optical response and colour of a metal", "method": {"name": "r²SCAN+rVV10", "program": "dft", "known_error": "In our tests on 21 metals, its reflectance near 633 nm missed the measured one by 4 percentage points in the median, but by 19 to 28 in copper, TiN and AuAl₂, and in an earlier test by 38 in VN."}, "notes": ["The spectrum is that of independent particles, without local fields or spin–orbit coupling. The free electrons' damping isn't calculated, but taken as 0.1 eV. The transitions between bands are smeared by 0.1 eV, and their lifetimes, which would smooth peaks and dips, are left out.", "A reflectance is a flat surface's at normal incidence, and the colour is that of its mirror reflection in daylight. They and ε are means over polarisations. The film is free-standing and has that mean ε, and the sunlight is AM1.5G. The sphere is far smaller than the wavelength, and a value for a range is a mean over photon energy."], "caution": "Some of these results are doubtful; see the notes after them.", "structure": {"cell": {"a": 7.31, "b": 4.83, "c": 18.382}, "sites": [["Ba", "2a", 0, 0, 0], ["Ba", "2a", 0, 0, 0.2465], ["Ba", "2b", 0.5, 0, 0.0443], ["Ba", "2b", 0.5, 0, 0.7908], ["Bi", "4c", 0.2884, 0, 0.4047], ["Sb", "4c", 0.199, 0, 0.6352]], "relaxed_in": "r²SCAN+rVV10", "starting_structure": "a calculated one from the Alexandria database"}, "values": {"unscreened_plasma_energy_of_free_electrons_eV": null, "polarisation_of_plasmon_and_onset": "none, as they are those of the mean ε", "lowest_plasmon_eV": null, "interband_onset_eV": null, "reflectance_percent": {"450 nm": 43, "550 nm": 40, "633 nm": 39, "650 nm": 38}, "permittivity_at_633_nm": {"ε1": 14, "ε2": 10}, "interband_ε2": {"0.5 eV": 4.7, "0.75 eV": 2.5, "1 eV": 3.8, "1.25 eV": 4.3, "1.5 eV": 3.4, "2 eV": 10, "3 eV": 12, "5 eV": 6.5}, "colour_CIELAB": {"L*": 69, "a*": -1, "b*": -3, "C*": 3}, "sunlight_absorbed_by_an_opaque_piece_percent": 65, "daylight_through_a_10_nm_film_percent": 34, "width_of_hyperbolic_range_eV": 0.2, "absorption_of_a_small_sphere_in_water_um2_per_um3": {"400 to 700 nm": 9.9, "700 to 1350 nm": 2.4}, "mean_interband_ε2_from_800_to_2500_nm": 3.5}, "ground_state": {"method": "r²SCAN+rVV10", "program": "dft", "energy_above_hull_meV_per_atom": 73, "magnetic_order": "none"}, "notes_on_the_results": {"notes": ["In this method it is a semimetal, whose few free carriers depend on how the Fermi level is smeared. Their plasma energy comes out about 1.5 eV (2.2 along a, 0.8 along b and 0.8 along c), which is too rough to count as a value, and the plasmon gets none either.", "Up to 8 eV, the mean ε₂ of the transitions between bands has local peaks of 4.9 at 0.5 eV and 14 at 2.6 eV. It is already over 1 at 0.3 eV, the lowest energy that is looked at, so no onset is given.", "At 633 nm, by axis, ε is 18 + 20i along a, 11 + 6.5i along b and 14 + 3.7i along c. Depending on the polarisation, it reflects 49% along a, 33% along b and 34% along c, a contrast of 17 points by the unrounded values.", "Between 0.5 and 5 eV, a small sphere of it in water absorbs with its most prominent peak at 0.53 eV, where its cross-section for each volume is 5.4 μm² per μm³ and ε is −2.4 + 4.0i for the polarisation that absorbs most. By 5 eV that cross-section has risen further, to 73. The sphere's plasmon needs ε₁ near −3.5 and a small ε₂.", "From 0.3 eV, the lowest energy that is looked at, to 0.50 eV the crystal is hyperbolic: ε₁ is negative for one polarisation and positive for another, and in both larger in size than ε₂. The loss matters least at 0.34 eV, where ε is −28 + 12i along a, 17 + 7.8i along b and 5.4 + 1.6i along c. Its upper end is set by the negative ε₁, and just beyond it ε is −4.0 + 4.3i along a.", "The remaining notes are on the crystal's structure and ground state.", "Spin–orbit coupling takes the ground state's density of states at the Fermi level from 0.25 to 0.31 per eV per atom."]}, "run_times": {"this_property": ["r²SCAN+rVV10 single point with independent-particle optics (8 atoms, 200 k-points, 100-point k-mesh for the optics, 156 bands, k·p interpolation between the k-points): 1.8 min on 4 vCPUs (AMD EPYC)."]}}